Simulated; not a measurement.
{"formula": "Ba2Ta2O7", "space_group": "Imma", "property": "refractive index and optical absorption", "method": {"name": "r²SCAN by independent particles, moved to HSE06's gap, without excitons, local fields, phonons or spin–orbit coupling", "program": "dft", "known_error": "In our tests on 54 crystals with direct gaps over 1.2 eV, it missed the refractive index measured below the gap by 3% on average, while Abbe numbers were about a quarter too high, and absorption near the edge was often only half the measured."}, "notes": ["The onsets share the error of HSE06's gap. In our tests on 35 oxides of early transition metals to which it gave over 4 eV, HSE06's gap was always wider than the measured one, mostly an edge of absorption, by 1.0 eV on average.", "Coordinates of k are in the reciprocal axes of the conventional cell.", "The remaining notes are on the crystal's structure and ground state.", "In a wide-gap oxide of Ti, V, Nb, Ta, Mo or W, the gap in r²SCAN is typically 0 to 15% below the measured edge of absorption, by our tests.", "With spin–orbit coupling a gap in r²SCAN is usually too narrow, so it needn't be nearer the real one than the gap without."], "caution": "Some of these results are doubtful; see the notes after them.", "structure": {"cell": {"a": 7.647, "b": 10.698, "c": 7.971}, "sites": [["Ba", "4a", 0, 0, 0], ["Ba", "4c", 0.25, 0.25, 0.25], ["Ta", "4b", 0, 0, 0.5], ["Ta", "4d", 0.25, 0.25, 0.75], ["O", "4e", 0, 0.25, 0.8358], ["O", "8h", 0, 0.0906, 0.2901], ["O", "16j", 0.1895, 0.1187, 0.5821]], "relaxed_in": "r²SCAN", "starting_structure": "a calculated one from the Materials Project"}, "values": {"refractive_index_at_long_wavelengths": 2.06, "electronic_permittivity": 4.23, "refractive_index_at_589_nm": 2.11, "refractive_index_at_589_nm_by_polarisation": {"along a": 2.08, "along b": 2.11, "along c": 2.13}, "birefringence_at_long_wavelengths": 0.039, "birefringence_at_589_nm": 0.044, "abbe_number": 31, "onset_of_direct_absorption_at_1_per_μm_eV": 5.04, "onset_above_band_gap_eV": 0.53, "onset_of_direct_absorption_at_10_per_μm_eV": 5.45, "direct_absorption_at_589_nm_per_μm": 0, "efficiency_of_an_ideal_solar_cell_0.5_μm_thick_by_direct_absorption_percent": 0.0}, "ground_state": {"method": "r²SCAN", "program": "dft", "energy_above_hull_meV_per_atom": 52, "magnetic_order": "none"}, "notes_on_the_results": {"notes": ["Every transition is moved up by 1.05 eV, which makes the least direct gap 4.74 eV, as in HSE06. The band gap in HSE06 is 4.51 eV, and without phonons nothing is absorbed between the two.", "The transition across r²SCAN's least direct gap, at a point near k = (0, 0, 0.09), is weak: its Kane energy 2|p|²/m is 0.08 eV, as a mean over polarisations (0.00 along a, 0.23 along b and 0.00 along c). The first transition at that point whose mean Kane energy is 1 eV or more lies 0.64 eV higher.", "Direct absorption that is under 1 per μm, but can still matter in a thick piece, begins at the least direct gap of 4.74 eV.", "Some polarisation reaches 1 per μm at 4.94 eV, and at 5.15 eV all of them do, a spread of 0.21 eV. By axis, it is first reached at 5.15 eV along a, 5.03 eV along b and 4.94 eV along c.", "Up to 12 eV, the mean ε₂, smoothed, has a peak of 7.5 at 6.5 eV.", "Spin–orbit coupling, which is left out, narrows the least direct gap by 0.14 eV, and may move the onsets by as much.", "The remaining notes are on the crystal's structure and ground state.", "Another structure of this formula, one from the Materials Project in space group Cmcm, lies 38 meV per atom below the crystal."]}, "run_times": {"this_property": ["HSE06 single point with band energies (22 atoms, 16 k-points, bands at 5 k-points): 28 s on 16 vCPUs (AMD EPYC).", "r²SCAN single point with independent-particle optics, 2 runs (22 atoms, 72 k-points): 30 s (1 k-point for the optics, 79 empty bands) and 15 min (109 empty bands) on 4 vCPUs (AMD EPYC).", "Together these used 71 vCPU-minutes."]}}